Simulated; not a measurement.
{"series": "on α-cristobalite SiO₂(101) with 4.9 single silanols per nm²: first GaEt₃ binds at O–H and loses Et as C₂H₆; and in this step a molecule puts one oxygen into the grafted atom's bond to Et", "what_changes": "the molecule", "about": "These values are gathered from the members' own records, and the series may have further members that aren't given here. A pair of members is compared in the methods that have both. The methods disagree on it if two put it in opposite orders, each by more than any stated margin, and it's otherwise too close to tell if one is within that margin. Signs are counted likewise. A percentage is null where the mean size is within the margin. Agreement between methods doesn't show that they're right.", "quantities": [{"quantity": "the adsorption energy, in eV", "methods_and_checks": ["Plane-wave PAW DFT on slabs in VASP 6.6.1, with no zero-point terms. A learned potential proposed the structures, r²SCAN+rVV10 converged them, and any other method is a single point on those. This sort of step hasn't been checked against measurements. Where 17 of our saddles' energies from the gas were set against experiments, mostly for small molecules on silicon and metals, r²SCAN+rVV10 was off by 0.38 eV on average (70% of their mean size), and too low in 16. On the same structures the error was 0.30 eV (55%) in rev-vdW-DF2, 0.28 eV (51%) in RPBE. These checks, and any counts of repeated searches, are from calculations in our DFT code, another code. On our DFT code's structures for 81 cases, VASP's barriers and energies differed from that code's by a mean 0.016 eV in r²SCAN+rVV10 (1.4% of their mean size), by 0.009 eV or less in HSE06-D3(BJ) and RPBE (under 1%), and by 0.031 eV in rev-vdW-DF2 (3%). In the 38 quickest of 64 cases that were repeated whole, r²SCAN+rVV10's values differed by a median 0.013 eV (1%). But three of those searches ended with another path or site, and had values up to fourfold, or 1.5 eV, apart. RPBE has no dispersion term, so can put a state that dispersion binds, as it does a large adsorbed molecule, far too high. The methods' agreement is therefore also counted without it. A value “on a cluster” is a hybrid's on the slab, corrected to the named method on a cluster that is cut from it, and so isn't independent of that hybrid's."], "members": [{"member": "H₂O₂", "note": "Its own record lists a doubt. In its adsorbed state a bond of the surface's own has already changed. Its path starts with one bond already parted, for which no saddle was located. Its barrier is out of a deeper well, in which a bond has already changed.", "r²SCAN+rVV10": -0.88, "HSE06-D3(BJ)": -0.8, "rev-vdW-DF2": -0.76, "RPBE": -0.39}, {"member": "N₂O", "r²SCAN+rVV10": -0.26, "CCSD(T) on a cluster": -0.26, "HSE06-D3(BJ)": -0.25, "rev-vdW-DF2": -0.2, "RPBE": 0.13, "ωB97M-V on a cluster": -0.25}], "agreement": {"margin": 0.03, "all methods but RPBE and CCSD(T) on a cluster and ωB97M-V on a cluster": {"on_each_member's_sign": {"agree": 2, "disagree": 0}, "on_each_pair's_order": {"agree": 1, "disagree": 0}}, "all methods": {"on_each_member's_sign": {"agree": 1, "disagree": 1}, "on_each_pair's_order": {"agree": 1, "disagree": 0}}, "HSE06-D3(BJ) against r²SCAN+rVV10": {"on_each_member's_sign": {"agree": 2, "disagree": 0}, "on_each_pair's_order": {"agree": 1, "disagree": 0}, "mean_difference": 0.045, "mean_absolute_difference_as_percent_of_the_mean_size": 7.9, "mean_absolute_difference_in_changes_between_members_as_percent_of_their_mean_size": 11.3}, "rev-vdW-DF2 against r²SCAN+rVV10": {"on_each_member's_sign": {"agree": 2, "disagree": 0}, "on_each_pair's_order": {"agree": 1, "disagree": 0}, "mean_difference": 0.09, "mean_absolute_difference_as_percent_of_the_mean_size": 15.8, "mean_absolute_difference_in_changes_between_members_as_percent_of_their_mean_size": 9.7}, "RPBE against r²SCAN+rVV10": {"on_each_member's_sign": {"agree": 1, "disagree": 1}, "on_each_pair's_order": {"agree": 1, "disagree": 0}, "mean_difference": 0.44, "mean_absolute_difference_as_percent_of_the_mean_size": 77.2, "mean_absolute_difference_in_changes_between_members_as_percent_of_their_mean_size": 16.1}}}, {"quantity": "the reaction energy, in eV", "methods_and_checks": ["Plane-wave PAW DFT on slabs in VASP 6.6.1, with no zero-point terms. A learned potential proposed the structures, r²SCAN+rVV10 converged them, and any other method is a single point on those. This sort of step hasn't been checked against measurements. Where 17 of our saddles' energies from the gas were set against experiments, mostly for small molecules on silicon and metals, r²SCAN+rVV10 was off by 0.38 eV on average (70% of their mean size), and too low in 16. On the same structures the error was 0.30 eV (55%) in rev-vdW-DF2, 0.28 eV (51%) in RPBE. These checks, and any counts of repeated searches, are from calculations in our DFT code, another code. On our DFT code's structures for 81 cases, VASP's barriers and energies differed from that code's by a mean 0.016 eV in r²SCAN+rVV10 (1.4% of their mean size), by 0.009 eV or less in HSE06-D3(BJ) and RPBE (under 1%), and by 0.031 eV in rev-vdW-DF2 (3%). In the 38 quickest of 64 cases that were repeated whole, r²SCAN+rVV10's values differed by a median 0.013 eV (1%). But three of those searches ended with another path or site, and had values up to fourfold, or 1.5 eV, apart. RPBE has no dispersion term, so can put a state that dispersion binds, as it does a large adsorbed molecule, far too high. The methods' agreement is therefore also counted without it. A value “on a cluster” is a hybrid's on the slab, corrected to the named method on a cluster that is cut from it, and so isn't independent of that hybrid's."], "members": [{"member": "H₂O₂", "note": "Its own record lists a doubt. Its barrier is out of a deeper well, in which a bond has already changed.", "r²SCAN+rVV10": -3.89, "HSE06-D3(BJ)": -3.87, "rev-vdW-DF2": -3.72, "RPBE": -3.56}, {"member": "N₂O", "r²SCAN+rVV10": -3.15, "CCSD(T) on a cluster": -3.76, "HSE06-D3(BJ)": -3.24, "rev-vdW-DF2": -2.97, "RPBE": -2.8, "ωB97M-V on a cluster": -3.72}], "agreement": {"margin": 0.03, "all methods but RPBE and CCSD(T) on a cluster and ωB97M-V on a cluster": {"on_each_member's_sign": {"agree": 2, "disagree": 0}, "on_each_pair's_order": {"agree": 1, "disagree": 0}}, "all methods": {"on_each_member's_sign": {"agree": 2, "disagree": 0}, "on_each_pair's_order": {"agree": 1, "disagree": 0}}, "HSE06-D3(BJ) against r²SCAN+rVV10": {"on_each_member's_sign": {"agree": 2, "disagree": 0}, "on_each_pair's_order": {"agree": 1, "disagree": 0}, "mean_difference": -0.035, "mean_absolute_difference_as_percent_of_the_mean_size": 1.6, "mean_absolute_difference_in_changes_between_members_as_percent_of_their_mean_size": 14.9}, "rev-vdW-DF2 against r²SCAN+rVV10": {"on_each_member's_sign": {"agree": 2, "disagree": 0}, "on_each_pair's_order": {"agree": 1, "disagree": 0}, "mean_difference": 0.175, "mean_absolute_difference_as_percent_of_the_mean_size": 5.0, "mean_absolute_difference_in_changes_between_members_as_percent_of_their_mean_size": 1.4}, "RPBE against r²SCAN+rVV10": {"on_each_member's_sign": {"agree": 2, "disagree": 0}, "on_each_pair's_order": {"agree": 1, "disagree": 0}, "mean_difference": 0.34, "mean_absolute_difference_as_percent_of_the_mean_size": 9.7, "mean_absolute_difference_in_changes_between_members_as_percent_of_their_mean_size": 2.7}}}]}